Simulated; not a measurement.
{"formula": "LaBiCu2O2Se2", "space_group": "P4mm", "property": "elastic stiffness", "method": {"name": "r²SCAN, from the stresses under strains of about 1% with the atoms relaxed, at 0 K", "program": "dft", "known_error": "In our tests of r²SCAN on semiconductors and insulators without moments, the bulk modulus was typically 6% from the measured one (167 crystals), and the shear modulus 4%, mostly too high (57)."}, "notes": ["The constants are the independent ones, in Voigt's notation, with x along a and y in the plane of a and b.", "The first three moduli are a polycrystal's, as Hill's means of Reuss's and Voigt's bounds, and they give the sound speeds and the Debye temperature. The hydrostatic bulk modulus is a single crystal's, in the limit of zero pressure. The minimum conductivity is Cahill's estimate of what vibrations alone would carry in the same solid fully disordered, at high temperature, and isn't the crystal's.", "An elastically stable crystal can still have unstable vibrations.", "The values leave out spin–orbit coupling.", "The remaining notes are on the crystal's structure and ground state.", "r²SCAN binds monovalent Cu in oxides too weakly against divalent Cu and the metal, by about 0.1 eV for each Cu atom in our test against measurement. So it makes Cu₂O unstable against CuO and Cu, though the real one is stable.", "The ground state's two gaps alone don't show whether spin–orbit coupling has inverted the bands.", "r²SCAN puts Cu's and Ag's filled d levels too high, so such a compound's gap is typically 0.6 to 1.1 eV too narrow, and can close.", "With spin–orbit coupling a gap in r²SCAN is usually too narrow, unless the bands are inverted, so it needn't be nearer the real one than the gap without."], "values": {"bulk_modulus_GPa": 81.5, "shear_modulus_GPa": 28.4, "young_modulus_GPa": 76.4, "poisson_ratio": 0.34, "elastically_stable": true, "elastic_constants_GPa": {"C11": 160, "C12": 51.9, "C13": 56.7, "C33": 99.9, "C44": 16.7, "C66": 39.8}, "density_g_per_cm3": 7.78, "hydrostatic_bulk_modulus_GPa": 79.7, "bulk_modulus_bounds_GPa": [79.7, 83.3], "shear_modulus_bounds_GPa": [25.3, 31.6], "universal_anisotropy_index": 1.3, "bulk_over_shear_modulus": 2.87, "young_moduli_along_x_y_z_GPa": [124, 124, 69.5], "linear_compressibilities_along_x_y_z_per_TPa": [2.94, 2.94, 6.67], "longitudinal_sound_speed_km_per_s": 3.92, "transverse_sound_speed_km_per_s": 1.91, "mean_sound_speed_km_per_s": 2.15, "debye_temperature_K": 245, "minimum_lattice_thermal_conductivity_W_per_m_K": 0.63}, "structure": {"cell": {"a": 3.994, "c": 8.902}, "sites": [["La", "1a", 0, 0, 0], ["Bi", "1b", 0.5, 0.5, 0.2795], ["Cu", "2c", 0.5, 0, 0.6483], ["O", "2c", 0.5, 0, 0.1498], ["Se", "1a", 0, 0, 0.4843], ["Se", "1b", 0.5, 0.5, 0.8223]], "relaxed_in": "r²SCAN", "starting_structure": "a calculated one from the Open Quantum Materials Database"}, "ground_state": {"method": "r²SCAN", "program": "dft", "energy_above_hull_meV_per_atom": 8, "magnetic_order": "none"}, "run_times": {"this_property": ["r²SCAN relaxation in a fixed cell for the elastic constants, 5 runs (8 atoms, 384 k-points): from 6 s (1 step) to 48 s (6 steps) on 16 vCPUs, summing to 2.3 min.", "r²SCAN single point for the elastic constants (8 atoms, 384 k-points): 10 s on 4 vCPUs (AMD EPYC).", "Together these used 37 vCPU-minutes."]}}